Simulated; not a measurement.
{"formula": "Rb4U3PuO12", "space_group": "I4/mmm", "property": "band gap", "method": {"name": "HSE06, without phonons or spin–orbit coupling", "program": "dft", "known_error": "We have no test on such magnets, and in our tests on four magnetic dioxides of actinides HSE06 missed the measured gap by 0.3 eV on average."}, "notes": ["Spin–orbit coupling, which is left out, splits a partly filled f shell, and may change this gap markedly.", "The remaining notes are on the crystal's structure and ground state.", "A partly filled 5f shell has several states in r²SCAN, and a calculation can end in one that is up to 0.1 eV per atom above the lowest, with another gap and another ranking of the magnetic orders.", "The ground state's moments on uranium and plutonium are the spins alone, without the orbital moments that spin–orbit coupling brings. The real moments on uranium and plutonium, and their order, may be quite different, or they may vanish.", "r²SCAN puts the filled 5f levels of plutonium too high and the empty ones too low, so the real gap may be much wider than r²SCAN's, as it was by 1.5 to 2 eV in our tests of three dioxides.", "r²SCAN+U can choose the wrong magnetic order, or give one to a crystal that really has none.", "With a U, an order of the f orbitals can distort a crystal far more than it really does."], "caution": "The crystal's structure or ground state is in some doubt; see the notes after the results.", "structure": {"cell": {"a": 8.671, "c": 8.68}, "sites": [["Rb", "8f", 0.25, 0.25, 0.25], ["U", "2a", 0, 0, 0], ["U", "4c", 0, 0.5, 0], ["Pu", "2b", 0, 0, 0.5], ["O", "4d", 0, 0.5, 0.25], ["O", "4e", 0, 0, 0.2363], ["O", "8i", 0.2439, 0, 0], ["O", "8j", 0.2437, 0.5, 0]], "relaxed_in": "r²SCAN+U (U = 1 eV on uranium)", "starting_structure": "a calculated one from the Alexandria database"}, "values": {"band_gap_eV": 2.84, "gap_type": null, "least_direct_gap_eV": null, "band_gap_with_spin_orbit_eV": null, "sizes_of_the_largest_moments_within_atomic_spheres_μB": {"Pu": 3.65, "U": 0.89}}, "ground_state": {"method": "r²SCAN+U", "program": "dft", "energy_above_hull_meV_per_atom": 35, "band_gap_eV": 1.29, "band_gap_with_spin_orbit_eV": 0.96, "magnetic_order": "antiferromagnetic"}, "notes_on_the_results": {"notes": ["Whether the gap is direct is left open, since the calculated cell, of 40 atoms, is nearly 8 copies of a smaller one, whose bands it folds together.", "HSE06 with spin–orbit coupling isn't set up here for magnets. The change that the coupling makes in r²SCAN+U would leave a gap of 2.52 eV, but what it does to this partly filled shell there needn't hold in HSE06.", "The remaining notes are on the crystal's structure and ground state.", "The crystal's relaxation began in space group Im-3m with 20 atoms in the primitive cell, and didn't keep that symmetry.", "The ground state's band edges weren't searched for again with spin–orbit coupling, so its gap with that may be too wide."]}, "run_times": {"this_property": ["HSE06 single point with band energies, 2 runs (40 atoms, 3×3×3 k-mesh, bands at 9 k-points, spin-polarised): 27 to 28 min each on 32 vCPUs (Intel Xeon).", "PBEsol+U single point, 2 runs (40 atoms, 4 k-points, spin-polarised): 62 to 90 s each on 4 vCPUs (Intel Xeon).", "PBEsol+U search for the lowest filling of the orbitals (40 atoms, 4 k-points, spin-polarised, light settings): 16 min on 4 vCPUs (Intel Xeon).", "Together these used 30 vCPU-hours."]}}